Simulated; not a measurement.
{"property": "core-level binding energies and their shifts (XPS)", "surface": "bare monoclinic HfO₂(-111)", "species": "MeSH (methanethiol), after a reaction on the surface. It is split into CH3S (bonded to the surface's Hf) and H (bonded to the surface's O). Within the adsorbate 1 S–H bond opened.", "structure_from": "r²SCAN+rVV10 in our DFT code relaxed it, after a search with a learned potential. That search was for the whole adsorbate and met this product on the way, so other products may lie lower, and the barrier to it wasn't calculated. In that functional it lies at -1.65 eV from the clean slab and the free adsorbate.", "series": ["Core levels of the products of the adsorption of H2S and the thiols, RSH, on bare monoclinic HfO₂(-111), changing the group R", "Core levels of the products of the adsorption of MeSH on bare oxides, changing the oxide", "Core levels of the products of the adsorption of MeSH on monoclinic HfO₂(-111), changing how the surface is ended"], "slab": "The slab was cut from the bulk crystal, with 3 trilayers, of which the lowest is held. Its back is bare and relaxed. Here its cell has 72 O, 36 Hf, C, S and 4 H in all, on 1.31 nm², which makes 0.76 of the added species per nm².", "definition": "A binding energy is the energy that takes one electron out of that atom's core shell, with the other electrons relaxed and the nuclei held, as in the main line of an X-ray photoelectron spectrum (XPS). It counts from the clean face's vacuum level, with the substrate's own lines held where they are on the clean face, as spectra are aligned in practice. A measured spectrum counts from the sample's Fermi level, and so lies several eV lower, so it's the distances between the lines here, the substrate's included, that compare with one. A shift is this line less the other, so that a positive one is a higher binding energy. Its initial-state part is the change in the depth of the shell's Kohn–Sham level without a hole, and its final-state part is the rest, which is negative where the hole is better screened. Satellites, multiplets and vibrations are left out.", "method": "Plane-wave PAW DFT in VASP 6.6.1, in r²SCAN, HSE06 and PBEsol, all on that one structure, with a cutoff of 450 eV, real-space projectors, Gaussian smearing of 0.05 eV, the Γ point, and the Coulomb kernel cut off across the vacuum. The PAW files are O, Hf_sv_GW, C, S_GW and H. Each energy is the difference of two self-consistent total energies, with and without the hole (ΔSCF). The hole is spherical and has no spin, and the rest of the core is frozen. The runs have no spin. The electron leaves the slab. Our own classical correction turns the thin slab, with a hole in every cell, into a thick solid with one hole. It treats the hole as a charge in a layered dielectric (after Komsa and Pasquarello, Phys. Rev. Lett. 110, 095505, 2013), whose permittivity is the slab's own answer to a field in r²SCAN. With a hole the bands' fillings are held, with few or no empty bands, so VASP's warnings of too few bands and of their order are expected. The energy is minimised until a step gains under 3 meV, or for at most 16 steps (twice, if those still gain over 30), in PBEsol from the ground state's orbitals, and then in each other functional from the last one's. That aims at the state which grows out of the ground state, though where the hole pulls an empty level down, electrons can drift into it. Charges are Bader's, from critic2, and count the hole's own. They're only a rough guide to a shift, since a hole makes its atom's basin swell, and the border between two atoms of one element moves easily. So a species' gain of Bader electrons overstates what the hole draws from the slab, most of all where its atom is bonded to the surface. A bond here is a distance within about 0.4 Å of the sum of two covalent radii.", "scale": "The calculation gives only differences, so each functional is made to match one measured line of each element, which no shift depends on: S 2p3/2 at 170.2 eV in H2S gas (as given by Jolly, 1980); C 1s at 290.84 eV in CH4 gas (as given by Wang and Chong, 2025); Hf 4f7/2 at 14.2 eV from the Fermi level in hafnium (as given by the X-Ray Data Booklet), with HSE06 made to match r²SCAN on HfCl4 gas instead; O 1s at 539.9 eV in H2O gas (as given by Ozaki et al., 2016). ", "known_errors": "Our lab check was on OH, water and small molecules on oxides, half of them on TiO₂. r²SCAN missed 14 measured shifts between two lines of one element in one sample by 0.30 eV on average, or 11% of their mean size (HSE06 by 0.31 eV and PBEsol by 0.29 eV), and by 1.1 at most, and had the right sign in 14 of the 14 of 0.2 eV or more. It missed 4 distances between lines of unlike elements by 0.34 eV on average, or 0.16% (HSE06 by 0.26 eV and PBEsol by 0.53 eV), and by 0.5 at most. That met our own marks. It had no case like this one, with such a species on this sort of substrate, so these values' errors may be larger. A transition metal's own line in a compound is less sure: r²SCAN missed 6 measured shifts of Ti, Cr, Fe and Co between gases by 0.45 eV on average, or 18% (HSE06 by 0.30 eV). The scale of Hf is set in a metallic crystal, and carries over to other materials less well. On such scales r²SCAN's binding energies of gases were off from measurements by -0.1 to +0.1 eV for Sn, -1.2 to -0.3 eV for Ti, -1.1 to -0.3 eV for Cr, +0.3 to +0.4 eV for Fe and +0.2 to +0.9 eV for Co (at most 0.3%), and no other element was tested. A distance between such a line and another element's has that error too, and shifts between like compounds should be surer. On the molecules by which we chose the PAW files, r²SCAN's shifts differed on average from those of all-electron PySCF, whose whole core relaxes, by 0.29 eV for S (6%; 6 molecules; 0.05 eV in the final-state part alone), 0.05 eV for C (1%; 10 molecules; 0.03 eV in the final-state part alone), 0.04 eV for Hf (2%; 3 molecules; 0.25 eV in the final-state part alone) and 0.03 eV for O (2%; 8 molecules; 0.05 eV in the final-state part alone). In tests on a few insulators and semiconductors, a line moved by 0.03 eV on average and 0.16 at most with the holes twice as far apart, at the same coverage (21 holes, in PBEsol); by 0.03 eV on average and 0.10 at most with a thicker slab (9 holes, in PBEsol); by 0.01 eV on average and 0.08 at most with a finer k-mesh (15 holes, in PBEsol); by 0.03 eV on average and 0.13 at most with a cutoff of 600 eV and exact projectors (9 holes, in r²SCAN). Between our thin slabs of one compound, the distance of the substrate's own lines from each other varies by up to about 0.4 eV (0.7 in SrTiO₃). No shift of a surface species from a free molecule was checked against measurements, and such a one also has the error of the face's vacuum level. The lines are for this coverage, and include the field of the species in the other cells. In three PBEsol tests outside metals, a quarter of the coverage moved a line by 0.14 to 0.37 eV, or 14 to 27% of the species' change to the vacuum level. A line also depends on its structure: bonds 0.02 Å shorter moved one molecule's Hf 4f by 0.22 eV.", "substrate": {"about": "Its own lines are of a hole on one atom near the clean slab's middle, which is only 4 Å under its outermost atoms, moved by their initial-state shifts to the mean of that element's atoms there.", "binding_energy_eV": {"Hf 4f7/2": {"r²SCAN": 21.57, "HSE06": 21.54, "PBEsol": 21.24}, "O 1s": {"r²SCAN": 535.48, "HSE06": 535.48, "PBEsol": 535.65}}, "standard_deviation_of_those_atoms'_levels_in_r²SCAN_eV": {"Hf": 0.1, "O": 0.33}, "electronic_permittivity_in_the_slab's_middle_in_r²SCAN": 4.5, "change_of_the_vacuum_level_from_the_clean_face's_in_r²SCAN_eV": -0.27}, "lines": [{"line": "S 2p3/2", "atom": "S1", "which_is": "S in CH3S, bonded to C, and to 2 Hf of the surface", "atoms_like_it_with_itself": 1, "bond_lengths_ang": {"C": [1.82], "surface Hf": [2.6, 3.12]}, "hydrogen_bonds": ["accepted from O, 2.45 Å from the H"], "height_over_the_clean_face's_outermost_heavy_atom_ang": 0.9, "binding_energy_eV": {"r²SCAN": 166.78, "HSE06": 166.8, "PBEsol": 166.92}, "shifts": [{"from": "free MeSH's S bonded to H and C", "eV": {"r²SCAN": -2.68, "HSE06": -2.67, "PBEsol": -2.58}, "initial-state_part_in_r²SCAN_eV": -0.36, "final-state_part_in_r²SCAN_eV": -2.32}], "in_r²SCAN": {"bader_charge_without_and_with_the_hole_e": [-0.61, -0.34], "species'_gain_of_bader_electrons_with_the_hole": 0.32, "correction_for_the_hole's_images_already_included_eV": 2.45}}, {"line": "C 1s", "atom": "C2", "which_is": "C in CH3S, bonded to 3 H and S", "atoms_like_it_with_itself": 1, "bond_lengths_ang": {"H": [1.09, 1.09, 1.1], "S": [1.82]}, "height_over_the_clean_face's_outermost_heavy_atom_ang": 1.9, "binding_energy_eV": {"r²SCAN": 290.15, "HSE06": 290.16, "PBEsol": 290.12}, "shifts": [{"from": "free MeSH's C bonded to 3 H and S", "eV": {"r²SCAN": -1.45, "HSE06": -1.44, "PBEsol": -1.49}, "initial-state_part_in_r²SCAN_eV": 0.22, "final-state_part_in_r²SCAN_eV": -1.67}], "in_r²SCAN": {"bader_charge_without_and_with_the_hole_e": [-0.19, -1.16], "species'_gain_of_bader_electrons_with_the_hole": 0.23, "correction_for_the_hole's_images_already_included_eV": 2.58}}, {"line": "Hf 4f7/2", "atom": "Hf3", "which_is": "surface Hf bonded to 7 O, and to S of the species", "atoms_like_it_with_itself": 1, "bond_lengths_ang": {"O": "2.05 to 2.26", "species S": [3.12]}, "height_over_the_clean_face's_outermost_heavy_atom_ang": -1.5, "binding_energy_eV": {"r²SCAN": 21.66, "HSE06": 21.64, "PBEsol": 21.3}, "shifts": [{"from": "the substrate's own line", "eV": {"r²SCAN": 0.09, "HSE06": 0.1, "PBEsol": 0.06}, "initial-state_part_in_r²SCAN_eV": 0.08, "final-state_part_in_r²SCAN_eV": 0.01}], "in_r²SCAN": {"bader_charge_without_and_with_the_hole_e": [2.64, 2.75], "correction_for_the_hole's_images_already_included_eV": 2.21}}, {"line": "O 1s", "atom": "O4", "which_is": "surface O bonded to H and 2 Hf", "atoms_like_it_with_itself": 1, "bond_lengths_ang": {"H": [0.97], "Hf": [2.13, 2.17]}, "hydrogen_bonds": ["donated to S, 2.45 Å from the H"], "height_over_the_clean_face's_outermost_heavy_atom_ang": 0.1, "binding_energy_eV": {"r²SCAN": 536.83, "HSE06": 536.83, "PBEsol": 536.86}, "shifts": [{"from": "the substrate's own line", "eV": {"r²SCAN": 1.35, "HSE06": 1.35, "PBEsol": 1.21}, "initial-state_part_in_r²SCAN_eV": 0.39, "final-state_part_in_r²SCAN_eV": 0.96}], "in_r²SCAN": {"bader_charge_without_and_with_the_hole_e": [-1.32, -0.88], "correction_for_the_hole's_images_already_included_eV": 2.31}}, {"line": "Hf 4f7/2", "atom": "Hf5", "which_is": "surface Hf bonded to 6 O, and to S of the species", "atoms_like_it_with_itself": 1, "bond_lengths_ang": {"O": [2.06, 2.12, 2.14, 2.15, 2.23, 2.23], "species S": [2.6]}, "height_over_the_clean_face's_outermost_heavy_atom_ang": -1.3, "binding_energy_eV": {"r²SCAN": 21.44, "HSE06": 21.42, "PBEsol": 21.13}, "shifts": [{"from": "the substrate's own line", "eV": {"r²SCAN": -0.12, "HSE06": -0.12, "PBEsol": -0.11}, "initial-state_part_in_r²SCAN_eV": -0.08, "final-state_part_in_r²SCAN_eV": -0.04}], "in_r²SCAN": {"bader_charge_without_and_with_the_hole_e": [2.58, 2.66], "correction_for_the_hole's_images_already_included_eV": 2.23}}], "agreement_of_the_functionals": {"shifts_whose_sign_they_agree_on": 4, "shifts_whose_sign_they_disagree_on": 0, "other_shifts_within_0.1_eV_of_zero_in_one_or_more": 1, "their_mean_span": "0.07 eV, or 6% of the shifts' mean size"}, "clean_face's_top_atoms'_binding_energies_in_r²SCAN_eV": ["O bonded to 2 Hf, 0.0 Å deep: 534.35", "Hf bonded to 6 O, 1.4 Å deep: 21.67", "O bonded to 3 Hf, 0.5 Å deep: 535.17", "Hf bonded to 7 O, 1.4 Å deep: 21.33", "O bonded to 4 Hf, 2.2 Å deep: 535.37", "O bonded to 3 Hf, 1.0 Å deep: 535.04", "O bonded to 3 Hf, 2.5 Å deep: 535.28"], "structure": {"about": "In Å, with z along the outward normal. The atoms with lines are numbered, and the rest of the species and the slab's nearest atoms follow.", "cell_ang": [[11.87, 0.0, 0.0], [-4.945, 11.033, 0.0], [0.0, 0.0, 22.0]], "atoms": ["S1 0.00 0.00 0.00", "C2 1.50 -0.16 1.01", "Hf3 0.12 1.98 -2.41", "O4 -1.06 2.86 -0.82", "Hf5 -0.02 -1.34 -2.22", "H 1.23 -0.22 2.06", "H 2.05 -1.07 0.75", "H 2.13 0.72 0.88", "H -1.11 2.19 -0.13", "O -1.28 0.48 -2.43", "O -1.98 -1.88 -1.90", "O 1.94 2.02 -1.40", "O 1.20 0.19 -3.06", "Hf -2.65 3.80 -1.89", "O 0.37 -3.36 -2.82", "O 1.97 -1.86 -1.56", "O 0.38 2.10 -4.61", "O 1.03 3.95 -2.85", "O -0.43 -1.47 -4.41", "O -1.59 3.09 -3.38", "O -1.27 5.40 -1.79", "Hf 3.05 0.08 -1.78", "O -3.76 1.94 -1.46", "O 4.58 -0.79 -0.90", "Hf 3.11 3.55 -2.09", "Hf -3.19 -0.16 -2.13", "Hf 0.70 -3.30 -4.92", "Hf 0.87 0.11 -5.19", "Hf 1.37 4.05 -4.94", "Hf 2.44 -3.84 -2.08", "Hf -1.68 2.52 -5.39", "O 2.00 -1.73 -5.10"]}, "run_times": ["the ground state of a slab in VASP, in PBEsol and then r²SCAN and then HSE06, with its answer to a field (114 atoms): 3,340 s on 16 vCPUs (AMD EPYC).", "a core hole of a slab in VASP, in PBEsol and then r²SCAN and then HSE06, 5 runs (114 atoms): 1,708 to 3,204 s each on 16 vCPUs (AMD EPYC, Intel Xeon)."]}